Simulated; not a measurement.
{"formula": "Rb2AgNbSe4", "space_group": "Fddd", "property": "relaxed structure and formation energy", "method": {"name": "r²SCAN+rVV10", "program": "dft", "known_error": "On compounds with a large volume per atom in our tests, it missed measured formation enthalpies by 0.06 eV per atom and volumes by 1.7% on average. Its competing phases and elements may have used any of our builds. Put on one zero, their energies agreed within 0.13 meV per atom in nine of ten, but about one magnetic run in fifty ended in another state."}, "notes": ["A learned potential took the relaxation's first steps, and DFT finished it. No distortion of lower symmetry was looked for, except any that an order of spins or orbitals brings, so the crystal may be unstable against one.", "The hull is built from a list of measured and predicted phases of these elements, in the same method. Most of those were relaxed by a learned potential and then loosely by DFT, which in a few left the potential's cell as it was.", "In our tests the cohesive energies of 22 transition metals missed by 0.4 eV per atom on average, and a compound carries its elements' errors in proportion.", "The formation energy is relative to bcc Rb, fcc Ag, bcc Nb and trigonal Se.", "r²SCAN+rVV10 puts Cu's and Ag's filled d levels too high, so such a compound's gap is typically 0.6 to 1.1 eV too narrow, and can close."], "structure": {"origin_choice": 2, "cell": {"a": 6.072, "b": 13.82, "c": 24.089}, "sites": [["Rb", "16g", 0.125, 0.125, 0.4435], ["Ag", "8a", 0.125, 0.125, 0.125], ["Nb", "8b", 0.125, 0.125, 0.625], ["Se", "32h", 0.0959, 0.2712, 0.9338]], "relaxed_in": "r²SCAN+rVV10", "before_relaxation": {"source": "a measured one from the Crystallography Open Database", "space_group": "Fddd", "origin_choice": 2, "cell": {"a": 6.085, "b": 13.92, "c": 24.33}, "sites": [["Rb", "16g", 0.125, 0.125, 0.4444], ["Ag", "8a", 0.125, 0.125, 0.125], ["Nb", "8b", 0.125, 0.125, 0.625], ["Se", "32h", 0.0944, 0.2719, 0.9331]]}}, "values": {"formation_energy_eV_per_atom": -1.077, "energy_above_hull_meV_per_atom": 0, "cohesive_energy_eV_per_atom": 3.88, "band_gap_eV": 2.05, "gap_is_direct": false, "least_direct_gap_eV": 2.08, "density_g_per_cm3": 4.52, "volume_Å3_per_atom": 31.58, "magnetic_order": "none", "dimensions_of_bonding": 3, "is_polar": false, "nearest_neighbours_Å": {"Nb–Se": 2.42, "Ag–Se": 2.63, "Rb–Se": 3.51}, "neighbours": {"Rb": "8 Se at 3.51 to 3.80 Å", "Ag": "4 Se at 2.63 Å and 2 Nb at 3.04 Å [AgSe₄ tetrahedron, angles 100 to 115°]", "Nb": "4 Se at 2.42 Å and 2 Ag at 3.04 Å [NbSe₄ tetrahedron]", "Se": "1 Nb at 2.42 Å, 1 Ag at 2.63 Å (Nb–Se–Ag 74°) and 4 Rb at 3.51 to 3.80 Å"}, "lowest_mixture_of_other_formulas": [{"formula": "Rb3NbSe4", "space_group": "Pnma", "share_of_atoms": 0.5, "formation_energy_eV_per_atom": -1.34, "structure_is_by_analogy": true}, {"formula": "RbAg2NbSe4", "space_group": "Ama2", "share_of_atoms": 0.5, "formation_energy_eV_per_atom": -0.763, "structure_is_by_analogy": true}], "energy_above_that_mixture_meV_per_atom": -26}, "measured": ["Measured at an unlisted temperature: a = 6.085 Å, b = 13.920 Å and c = 24.330 Å (Zeitschrift für Kristallographie 211, 932, 1996; COD 8103399). The relaxed volume is 1.9% smaller. In the measured cell, the relaxed fractional coordinates put every atom within 0.03 Å of its measured place.", "Measured: volume 32.20 Å³/atom (diffraction)."], "notes_on_the_results": {"notes": ["Through its 4 Se, Ag shares edges with 2 Nb. Through its 4 Se, Nb shares edges with 2 Ag. That count leaves out Rb.", "No other structure of this formula was found to lie lower.", "The relaxed crystal is itself among the listed phases, one from the Materials Project, and the Materials Project or the COD lists a sample in its space group.", "No moments survive from a start with parallel spins.", "The band gap is indirect, from a point near k = (0.49, 0, 0) to a point near k = (0, 0, 0.67). The least direct gap lies at a point near k = (0.47, 0, 0). Here k is in the reciprocal axes of the conventional cell."]}, "run_times": {"relaxation_and_ground_state": ["r²SCAN+rVV10 single point (16 atoms, 20 k-points, spin-polarised): 34 s on 4 vCPUs (AMD EPYC).", "r²SCAN+rVV10 single point (16 atoms, 80 k-points): 10 s on 16 vCPUs (AMD EPYC).", "r²SCAN+rVV10 relaxation (16 atoms, 20 k-points, 6 steps): 29 s on 4 vCPUs (Intel Xeon 6975P-C).", "r²SCAN+rVV10 single point with band energies, 2 runs (16 atoms, 20 k-points, bands at 45 k-points): 9 to 12 s each on 16 vCPUs (AMD EPYC).", "r²SCAN+rVV10 single point with band energies (16 atoms, 20 k-points, bands at 39 k-points): 20 s on 4 vCPUs (AMD EPYC 9R45).", "Together these used 14 vCPU-minutes."]}}